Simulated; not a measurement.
{"formula": "SrFeIrO5", "space_group": "P-1", "property": "phonon spectrum", "method": {"name": "harmonic phonons by finite displacements in r²SCAN+U", "program": "The DFT code for the forces and phonopy 4.13 for the interpolation, with our own scripts for the force constants and sums", "known_error": "In our tests of r²SCAN on magnetic insulators, mostly with a U, the highest optical frequency at Γ, without any longitudinal shift, was typically 1% from the measured one and at worst 35% (17 crystals), and the entropy, which lacks the spins' part, up to 22% too low (4)."}, "notes": ["The force constants are from frozen waves at 8 distinct wavevectors, on a superlattice that is at least 11 Å across.", "The sums over the modes are given whether or not the crystal survives to each temperature, and leave out anharmonicity, thermal expansion and the spins' part.", "An instability between the calculated wavevectors could be missed, as could a weak one to a uniform strain.", "The Debye temperature is that of a Debye spectrum with the same mean frequency, and can lie far from the usual one, which rests on the sound waves.", "Wavevectors q are in the reciprocal axes of the conventional cell.", "The values leave out spin–orbit coupling.", "The remaining notes are on the crystal's structure and ground state.", "The magnetic orders were compared without spin–orbit coupling, which is strong on Ir, and can change which is lowest.", "r²SCAN+U can choose the wrong magnetic order, or give one to a crystal that really has none."], "caution": "Some of these results are doubtful; see the notes after them.", "structure": {"cell": {"a": 5.641, "b": 5.887, "c": 7.276, "alpha": 106.31, "beta": 100.65, "gamma": 108.7}, "sites": [["Sr", "2i", 0.3462, 0.6794, 0.2176], ["Fe", "2i", 0.3069, 0.6813, 0.7291], ["Ir", "1a", 0, 0, 0], ["Ir", "1b", 0, 0, 0.5], ["O", "2i", 0.0635, 0.9176, 0.2401], ["O", "2i", 0.0806, 0.692, 0.8846], ["O", "2i", 0.2534, 0.3444, 0.579], ["O", "2i", 0.2852, 0.8807, 0.5755], ["O", "2i", 0.3678, 0.2235, 0.0741]], "relaxed_in": "r²SCAN+U (U = 2.5 eV on Fe)", "starting_structure": "a calculated one from the Alexandria database"}, "values": {"has_imaginary_modes": false, "highest_frequency_cm-1": 755, "optical_frequencies_at_gamma_cm-1": [74, 77, 89, 122, 129, 130, 144, 149, 176, 195, 205, 213, 218, 222, 230, 240, 255, 276, 278, 300, 303, 325, 338, 340, 358, 387, 389, 390, 396, 424, 433, 459, 462, 478, 561, 572, 577, 611, 621, 656, 665, 679, 722, 730, 750], "frequencies_at_zone_boundary_cm-1": {"q = (1/2, 0, 0)": [44, 76, 77, 91, 99, 104, 120, 123, 127, 151, 152, 162, 181, 192, 196, 213, 214, 245, 246, 251, 269, 289, 299, 313, 328, 343, 347, 348, 355, 382, 399, 413, 426, 435, 454, 480, 485, 570, 586, 613, 617, 622, 653, 654, 676, 710, 741, 744], "q = (0, 1/2, 0)": [51, 73, 77, 86, 100, 101, 114, 132, 135, 144, 146, 174, 174, 199, 200, 211, 217, 244, 249, 252, 280, 283, 300, 304, 323, 327, 345, 363, 367, 369, 396, 424, 424, 430, 452, 479, 485, 560, 582, 592, 614, 633, 665, 677, 697, 714, 740, 750], "q = (1/2, 1/2, 0)": [54, 65, 81, 89, 95, 115, 123, 130, 138, 149, 152, 176, 189, 190, 210, 221, 234, 239, 244, 254, 268, 287, 293, 308, 319, 336, 339, 353, 360, 388, 399, 413, 419, 442, 465, 473, 478, 583, 590, 601, 606, 630, 653, 677, 696, 724, 725, 742], "q = (0, 1/2, 1/2)": [57, 67, 79, 98, 108, 114, 124, 125, 146, 148, 161, 167, 179, 203, 206, 210, 215, 235, 241, 254, 262, 280, 285, 320, 320, 325, 332, 346, 360, 381, 391, 417, 431, 458, 461, 470, 493, 525, 572, 583, 627, 632, 647, 686, 715, 721, 741, 742], "q = (0, 0, 1/2)": [65, 67, 70, 72, 95, 103, 121, 129, 148, 153, 164, 175, 185, 190, 201, 209, 215, 218, 241, 255, 274, 282, 293, 308, 328, 333, 341, 342, 377, 384, 393, 397, 432, 454, 458, 469, 490, 501, 577, 585, 610, 640, 652, 656, 702, 711, 740, 749], "q = (1/2, 0, 1/2)": [70, 71, 81, 93, 103, 114, 120, 134, 138, 147, 156, 164, 186, 196, 201, 214, 224, 230, 238, 248, 265, 266, 305, 313, 313, 330, 333, 351, 368, 372, 408, 415, 420, 459, 463, 472, 504, 517, 594, 595, 614, 630, 649, 656, 703, 720, 730, 747], "q = (1/2, 1/2, 1/2)": [78, 85, 90, 104, 106, 111, 130, 134, 145, 150, 152, 164, 181, 187, 202, 208, 239, 240, 246, 256, 267, 278, 291, 298, 314, 323, 352, 354, 360, 387, 390, 409, 424, 447, 458, 467, 520, 525, 596, 600, 620, 628, 646, 684, 717, 720, 724, 744]}, "dispersion_cm-1": {"(ζ, 0, 0)": {"ζ = 0": [0, 0, 0, 74, 77, 89, 122, 129, 130, 144, 149, 176, 195, 205, 213, 219, 222, 230, 240, 255, 276, 278, 300, 303, 325, 338, 340, 358, 387, 389, 390, 396, 424, 433, 459, 462, 478, 561, 572, 577, 611, 621, 656, 665, 679, 722, 730, 750], "ζ = 1/4*": [26, 52, 70, 81, 89, 94, 111, 123, 141, 145, 154, 168, 190, 198, 205, 211, 222, 231, 248, 250, 275, 287, 299, 309, 324, 337, 348, 348, 371, 385, 398, 405, 428, 431, 453, 474, 480, 568, 576, 597, 613, 623, 654, 660, 678, 714, 736, 748], "ζ = 1/2": [44, 76, 77, 91, 99, 104, 120, 123, 127, 151, 152, 162, 181, 192, 196, 213, 214, 245, 246, 251, 269, 289, 299, 313, 328, 343, 347, 348, 355, 382, 399, 413, 426, 435, 454, 480, 485, 570, 586, 613, 617, 622, 653, 654, 676, 710, 741, 744]}, "(0, ζ, 0)": {"ζ = 0": [0, 0, 0, 74, 77, 89, 122, 129, 130, 144, 149, 176, 195, 205, 213, 219, 222, 230, 240, 255, 276, 278, 300, 303, 325, 338, 340, 358, 387, 389, 390, 396, 424, 433, 459, 462, 478, 561, 572, 577, 611, 621, 656, 665, 679, 722, 730, 750], "ζ = 1/4*": [32, 48, 63, 81, 87, 101, 110, 124, 140, 147, 158, 162, 187, 202, 211, 213, 221, 230, 244, 254, 281, 284, 300, 306, 324, 330, 349, 358, 368, 375, 396, 420, 425, 429, 457, 468, 482, 560, 572, 588, 616, 645, 646, 671, 681, 716, 736, 753], "ζ = 1/2": [51, 73, 77, 86, 100, 101, 114, 132, 135, 144, 146, 174, 174, 199, 200, 211, 217, 244, 249, 252, 280, 283, 300, 304, 323, 327, 345, 363, 367, 369, 396, 424, 424, 430, 452, 479, 485, 560, 582, 592, 614, 633, 665, 677, 697, 714, 740, 750]}, "(0, 0, ζ)": {"ζ = 0": [0, 0, 0, 74, 77, 89, 122, 129, 130, 144, 149, 176, 195, 205, 213, 219, 222, 230, 240, 255, 276, 278, 300, 303, 325, 338, 340, 358, 387, 389, 390, 396, 424, 433, 459, 462, 478, 561, 572, 577, 611, 621, 656, 665, 679, 722, 730, 750], "ζ = 1/4*": [30, 39, 64, 79, 94, 97, 107, 121, 141, 152, 154, 174, 195, 202, 206, 214, 219, 224, 241, 256, 274, 281, 297, 306, 324, 335, 346, 348, 374, 388, 393, 398, 432, 441, 458, 463, 480, 533, 575, 585, 610, 632, 652, 661, 688, 718, 736, 749], "ζ = 1/2": [65, 67, 70, 72, 95, 103, 121, 129, 148, 153, 164, 175, 185, 190, 201, 209, 215, 218, 241, 255, 274, 282, 293, 308, 328, 333, 341, 342, 377, 384, 393, 397, 432, 454, 458, 469, 490, 501, 577, 585, 610, 640, 652, 656, 702, 711, 740, 749]}}, "density_of_states": {"bin_width_cm-1": 40, "percent_of_modes": [0, 5, 8, 9, 7, 8, 6, 7, 8, 6, 5, 6, 2, 1, 4, 4, 4, 4, 5]}, "mean_frequency_cm-1": 346, "mean_frequency_by_element_cm-1": {"Sr": 135, "Fe": 273, "Ir": 193, "O": 434}, "debye_temperature_of_the_mean_frequency_K": 665, "widest_gap_cm-1": 0, "zero_point_energy_meV_per_atom": 64.4, "vibrational_free_energy_meV_per_atom": {"50 K": 64, "100 K": 62, "200 K": 52, "298 K": 35, "600 K": -55, "1000 K": -231}, "vibrational_entropy_J_per_K_mol_atoms": {"50 K": 1.6, "100 K": 5.5, "200 K": 13.7, "298 K": 20.7, "600 K": 35.7, "1000 K": 47.9}, "isochoric_heat_capacity_J_per_K_mol_atoms": {"50 K": 3.3, "100 K": 8.4, "200 K": 15.5, "298 K": 19.3, "600 K": 23.2, "1000 K": 24.3}, "isochoric_specific_heat_at_298_K_J_per_g_K": 0.371, "mean_on_site_force_constant_N_per_m": {"Sr": 114, "Fe": 315, "Ir": 628, "O": 210}, "rms_displacement_along_one_axis_at_298_K_Å": null, "rms_displacement_along_one_axis_at_0_K_Å": null, "rms_displacement_by_axis_at_298_K_Å": null}, "ground_state": {"method": "r²SCAN+U", "program": "dft", "energy_above_hull_meV_per_atom": 33, "magnetic_order": "antiferromagnetic"}, "notes_on_the_results": {"notes": ["With so small a gap the electrons are smeared by 0.15 eV, as a metal's are, which can put some of them across it.", "The band gap in r²SCAN+U is too small for Born charges, so the LO–TO splitting is left out near Γ, and the top of each band of modes may be too low. So may the highest frequency, and any gap between the bands may be too wide or not be real.", "No mode is imaginary at the wavevectors that were calculated. Between them the interpolation dips to 7i cm⁻¹ in a few modes, which is probably its own error.", "The zone's boundary is listed only where a wave doubles the cell. The softest mode there has 44% of its kinetic energy on Ir, 30% on Sr, 15% on O and 10% on Fe, and moves the atoms mostly along c. Sr moves furthest.", "The spectrum has no gap wider than 6 cm⁻¹.", "The displacements are unsettled and may be far off, and the sums at 50 to 200 K are less sure than the rest, since they rest on the longest waves, which the interpolation makes too soft.", "The forces are those of its calculated antiferromagnetic order at 0 K.", "The dispersion's lines are in the reciprocal axes of the conventional cell, and run from Γ up to the wave that doubles the primitive cell. A point with * is interpolated, which is least sure for the lowest branches, and can make a real mode imaginary. Here the interpolation may well make the lowest modes too soft. Without the LO–TO splitting, its longitudinal modes may be too low at ζ = 0, and any interpolated point is less sure.", "The remaining notes are on the crystal's structure and ground state.", "The crystal's relaxation began in space group C2/c with 16 atoms in the primitive cell, and didn't keep that symmetry.", "The ground state's band edges weren't searched for again with spin–orbit coupling, so its gap with that may be too wide.", "The crystal has moments on Ir, which has no U, and in our tests on such compounds so narrow a gap in r²SCAN+U was typically a seventh of HSE06's."]}, "run_times": {"this_property": ["r²SCAN+U single point, 234 runs (spin-polarised): from 68 s (32 atoms, 128 k-points) to 11 min (64 atoms, 64 k-points) on 16 vCPUs, summing to 13 h.", "phonopy, phonon spectrum and thermal properties from given force constants (16 atoms): 3 s on 4 vCPUs (AMD EPYC).", "phonopy, phonon density of states from given force constants (16 atoms): 2 s on 4 vCPUs (AMD EPYC).", "phonopy, phonon dispersion from given force constants (16 atoms): 2 s on 4 vCPUs (AMD EPYC).", "Together these used 210 vCPU-hours."]}}